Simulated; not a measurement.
{"formula": "CrPd2Pt", "space_group": "P4/mmm", "property": "electric field gradients and quadrupole couplings", "method": {"name": "r²SCAN", "program": "our DFT code", "known_error": "These runs use our DFT code's usual PAW data, as the ground state did."}, "notes": ["The gradients are for atoms at rest. Vzz is the tensor's principal value of largest size. A coupling is the size of eQVzz/h, for the isotope's tabulated quadrupole moment Q (Stone, IAEA, INDC(NDS)-0833, 2021).", "Spin–orbit coupling is left out, which can move the gradients at and beside Pt. In our tests it moved some heavy elements' by next to nothing, and Bi's in Bi₂Se₃ by over half.", "We haven't compared a gradient at Pt with measurement, so the known error doesn't cover it.", "The gradients are those of the magnetic state, whose order, uneven filling of the orbitals or slight distortion can give a site a gradient or an asymmetry that the structure's symmetry forbids. Where it makes a site's atoms differ, the largest is given. An NQR line leaves out the hyperfine field of that order, which would split it.", "The remaining notes are on the crystal's structure and ground state.", "r²SCAN puts the magnetic metals Cr, Fe and Co too low in energy beside many of their compounds, so one that has been made can seem unstable, most of all where that element is among its competing phases.", "r²SCAN can give a metal moments that are too large, or that the real one lacks, and can choose the wrong order."], "caution": "Some of these results are doubtful; see the notes after them.", "values": {"sites": {"Cr": {"Vzz_1e21_V_per_m2": 0.02}, "Pd": {"Vzz_1e21_V_per_m2": -3.66, "asymmetry": 0.66, "isotope": "105Pd", "quadrupole_coupling_size_MHz": 58.4, "highest_NQR_line_MHz": 16.3}, "Pt": {"Vzz_1e21_V_per_m2": -6.45, "asymmetry": 0.0, "Vzz_axis": "along c"}}}, "structure": {"cell": {"a": 3.898, "c": 3.894}, "sites": [["Cr", "1a", 0, 0, 0], ["Pd", "2e", 0, 0.5, 0.5], ["Pt", "1c", 0.5, 0.5, 0]], "relaxed_in": "r²SCAN", "starting_structure": "a calculated one from the Alexandria database"}, "ground_state": {"method": "r²SCAN", "program": "our DFT code", "energy_above_hull_meV_per_atom": 12, "magnetic_order": "antiferromagnetic"}, "notes_on_the_results": {"notes": ["By Löwdin's projections in our DFT code, Pt's d orbitals hold 9.04 electrons, and dxy + dx²−y² − (dxz + dyz)/2 − dz² is +0.04, with z along the axis of Vzz. These counts move charge from anions to cations, so they compare only between sites with like neighbours, and to about 0.03 electron. A positive imbalance makes Vzz more positive, but uneven p orbitals, which aren't counted, often outweigh it.", "The gradient at Pd and Pt is what is left of large parts that cancel. In our repeats of gradients over 0.3 × 10²¹ V/m² that passed our other checks, our DFT code's and VASP's sizes differed by over a quarter at 3 of 36 sites of Pd.", "At Cr and Pd, a coarser mesh of k-points may change the gradient by up to a quarter, or by 0.04 × 10²¹ V/m² where it is small.", "At Cr the asymmetry comes out as 0.00, and 53Cr's coupling and highest NQR line as 0.059 and 0.029 MHz. Only Vzz is given as a value, and it shows only that the gradient is near zero, since in a metal so small a one may be mostly the k-mesh's noise."]}, "run_times": {"this_property": ["Our DFT code, r²SCAN single point with electric field gradients (8 atoms, 15×15×15 k-mesh, spin-polarised): 43 s on 16 vCPUs (Intel Xeon).", "Our DFT code, r²SCAN single point with electric field gradients on a coarser k-mesh as a check (8 atoms, 1,536 k-points, spin-polarised): 2.4 min on 4 vCPUs (Intel Xeon).", "Our DFT code, r²SCAN single point (8 atoms, 9×9×9 k-mesh, spin-polarised): 59 s on 4 vCPUs (AMD EPYC).", "Together these used 25 vCPU-minutes."]}}